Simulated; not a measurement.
{"property": "binding energies and charge levels of a defect pair", "host": "zinc-blende GaAs", "formula": "GaAs", "space_group": "F-43m", "defect": "Be on a site of Ga next to Si on a site of As", "symbol": "Be_Ga–Si_As", "method": "The defects' values and the gaps are calculated by DFT, and not measured. The main ones are the hybrid HSE06's, with r²SCAN's beside them where those were obtained. The program is the DFT code, a plane-wave PAW code, at 420 eV, with one mean-value k-point in each supercell. In every functional the cell is held at r²SCAN's lattice, and the host's sites and the distances between them are r²SCAN's. At each charge r²SCAN relaxed many starts in the small cell (sites, bonds made or broken, spins and random moves), and the best of those in the main cell. HSE06 then relaxed the best few at the charges that might be stable, with further starts where a carrier might settle on one atom. In the main cell the lowest states' energies add r²SCAN's change from that k-point to a 2×2×2 mesh. Charged cells have Kumagai and Oba's correction (Phys. Rev. B 89, 195205), by our own code, with the static permittivity. Band edges are the perfect crystal's in the same functional, a hybrid's from a coarse mesh plus r²SCAN's change to a fine one, and they aren't shifted to the measured gap. As a check of the size, r²SCAN's lowest structures were relaxed again in the large cell. There is no spin–orbit coupling, dispersion term or vibrational energy. Each run's spin is collinear and fixed. Open shells with no net spin were tried only on dangling bonds in a covalent crystal, or where some moments had turned over by themselves. Holes on separate anions were mostly tried only with parallel spins, so their net spin is undecided.", "known_error": "Against 60 measured levels of pairs, most of them in Si and none a deep one in an oxide, this method's HSE06 missed by 0.09 eV on average and by at most 0.42, so close levels or spins may be in the wrong order, and 14 of the 60 came out metastable or at or beyond a band's edge. Against 18 measured binding energies HSE06 missed by 0.21 eV on average and by at most 0.74, nearly always binding too strongly. Other functionals' values weren't checked against measurements. Levels in wide-gap oxides and nitrides are probably less sure, since they move with the share of exact exchange. The large cell moved about 95% of r²SCAN's levels and bindings by 0.09 eV or less, though it tends to move a layered host's further. Searching 61 defects again, with three times the random moves, found a lower state in HSE06 for 5 of them, by 0.2 to 0.5 eV, and at 7 of 183 stable charges.", "definitions": "The two parts are nearest neighbours of their kinds of site, and an interstitial lies beside its partner or on an atom beside it. A binding energy is the separate parts' energy less the pair's, so it's positive where they attract. At a fixed charge the parts share it in the cheapest way that their counted states allow, which may leave a hole (h⁺) or an electron (e⁻) to the crystal. At a given Fermi level each has its own stable charge, and electrons come and go at that level. A neutral defect is the lowest of its neutral state and its charged ones with their carriers given to the crystal, at the band's edge or self-trapped. Each charge has the lowest sites, shape and spin that were found for it, so a level may join states on unlike sites. Levels are thermodynamic. Stable charges, structures and unlabelled values are HSE06's. A level at or just beyond an edge is of a localised state, and may lie inside the real gap, above all where HSE06's is too narrow. Another functional's values are for the same charges, from its own valence band, and may lie outside its own gap. They're left out where no such state was obtained in it, or its lowest isn't counted. A state isn't counted if a carrier has over 30% of its weight spread on the far half of the atoms, so shallow, hydrogen-like levels are missing, and such a donor or acceptor shows as charged across the gap. Nor is one in which the host breaks down at an extreme charge, by joining its anions with more holes than the parts bring or by further atoms leaving their sites, though most that have a milder charge's shape do count, as do most pairs with v_O at +2. Such states weren't searched in full. A state's energy is its cell's less the perfect cell's, with its electrons exchanged at the valence band's top and no reservoir for its atoms. Its nearest atoms are in Å from its middle. An atom's moment is the spin in its share of the cell, which can be a neighbour's dangling bond's. A small v is a vacancy.", "notes_with_values_in_HSE06_unless_they_name_another_method": [], "band_gap_eV": {"HSE06": 1.35, "r2SCAN": 0.96}, "binding_energies": {"at_fixed_charge": [{"reaction": "Be_Ga(-1) + Si_As(-1) + 2 h⁺ → Be_Ga–Si_As(0)", "binding_eV": {"HSE06": -0.07}}, {"reaction": "Be_Ga(-1) + Si_As(-1) + h⁺ → Be_Ga–Si_As(-1)", "binding_eV": {"HSE06": -0.19}}, {"reaction": "Be_Ga(-1) + Si_As(-1) → Be_Ga–Si_As(-2)", "binding_eV": {"HSE06": -0.58, "r2SCAN": -0.59, "r2SCAN_in_the_large_cell": -0.59}}], "by_fermi_level_in_HSE06": [{"fermi_level": "the valence band's top", "reaction": "Be_Ga(-1) + Si_As(-1) → Be_Ga–Si_As(0) + 2 e⁻", "binding_eV": {"HSE06": -0.07}}, {"fermi_level": "mid-gap", "reaction": "Be_Ga(-1) + Si_As(-1) → Be_Ga–Si_As(-2)", "binding_eV": {"HSE06": -0.58}}, {"fermi_level": "the conduction band's bottom", "reaction": "Be_Ga(-1) + Si_As(-1) → Be_Ga–Si_As(-2)", "binding_eV": {"HSE06": -0.58}}], "between_neutral_defects_in_HSE06": {"binding_eV": {"HSE06": -0.07}, "with_their_carriers_in_the_crystal": ["Be_Ga(-1)", "Si_As(-1)"]}, "further_apart_in_r2SCAN": {"charge": -2, "about": "Some pairings beyond nearest neighbours, on the nearest pair's kinds of site, each relaxed once at its spin, with no search. A negative energy means that it's bound more strongly.", "pairings": [{"sites_apart_Å": 4.7, "energy_above_the_nearest_pair_eV": {"r2SCAN": -0.35}}]}}, "stable_charges_in_HSE06": [0, -1, -2], "charge_transition_levels": [{"transition": "(0/-1)", "above_valence_band_eV": {"HSE06": 0.12}, "below_conduction_band_in_HSE06_eV": 1.23}, {"transition": "(-1/-2)", "above_valence_band_eV": {"HSE06": 0.39, "r2SCAN": 0.32, "r2SCAN_in_the_large_cell": 0.3}, "below_conduction_band_in_HSE06_eV": 0.96}], "parts_alone": {"Be_Ga": {"stable_charges_in_HSE06": [-1], "charge_transition_levels": []}, "Si_As": {"stable_charges_in_HSE06": [-1], "charge_transition_levels": []}}, "states": [{"method": "HSE06, with r²SCAN's change to the finer mesh in its energy", "charge": 0, "stable_for_fermi_levels_eV": [0.0, 0.12], "net_spin_μB": 0, "structure": "One Be lies 0.41 Å from a 4-fold site of Ga, with 3 As at 2.21 Å. One Si lies on a 4-fold site of As, with 3 Ga at 2.39 Å and 1 Be at 3.05 Å. Those two atoms are 3.05 Å apart.", "energy_eV": {"HSE06": 7914.6}, "of_which_Kumagai_Oba_correction_eV": 0, "nearest_atoms": ["Be -0.88 -0.88 -0.88", "Si 0.88 0.88 0.88", "As -1.96 0.72 -1.96", "As 0.73 -1.95 -1.96", "As -1.96 -1.95 0.73", "Ga 2.16 -0.69 2.16", "Ga -0.71 2.14 2.15", "Ga 2.15 2.14 -0.71"]}, {"method": "HSE06, with r²SCAN's change to the finer mesh in its energy", "charge": -1, "stable_for_fermi_levels_eV": [0.12, 0.39], "net_spin_μB": 1, "structure": "One Be lies on a 4-fold site of Ga, with 3 As at 2.25 to 2.26 Å and 1 Si at 2.45 Å. One Si lies on a 4-fold site of As, with 3 Ga at 2.39 to 2.40 Å and 1 Be at 2.45 Å. Those two atoms are 2.45 Å apart. Its largest moments, in μB, are 0.32 on Si and 0.15 on Be.", "energy_eV": {"HSE06": 7914.718}, "of_which_Kumagai_Oba_correction_eV": 0.146, "nearest_atoms": ["Be -0.71 -0.70 -0.71", "Si 0.71 0.70 0.71", "As -1.95 0.70 -1.95", "As -1.95 -1.95 0.71", "As 0.71 -1.95 -1.95", "Ga 2.11 -0.62 2.11", "Ga -0.64 2.10 2.11", "Ga 2.11 2.10 -0.64"]}, {"method": "HSE06, with r²SCAN's change to the finer mesh in its energy", "charge": -2, "stable_for_fermi_levels_eV": [0.39, 1.35], "net_spin_μB": 0, "structure": "One Be lies on a 4-fold site of Ga, with 1 Si at 2.22 Å and 3 As at 2.28 to 2.29 Å. One Si lies on a 4-fold site of As, with 1 Be at 2.22 Å and 3 Ga at 2.38 Å. Those two atoms are 2.22 Å apart.", "energy_eV": {"HSE06": 7915.111}, "of_which_Kumagai_Oba_correction_eV": 0.454, "nearest_atoms": ["Be -0.64 0.64 0.65", "Si 0.64 -0.64 -0.65", "As 0.68 1.97 1.96", "As -1.97 -0.68 1.96", "As -1.96 1.96 -0.68", "Ga -0.56 -2.10 -2.10", "Ga 2.10 0.56 -2.10", "Ga 2.09 -2.09 0.55"]}], "search": {"charges_tried": [-4, -3, -2, -1, 0, 1, 2], "r2SCAN_relaxations_in_the_small_cell": 239, "r2SCAN_relaxations_in_the_main_cell": 17, "HSE06_relaxations": 6}, "host_crystal": {"lattice": "relaxed in r²SCAN", "primitive_cell_Å": ["2.8335 -2.8335 0.0000", "-2.8335 0.0000 -2.8333", "2.8335 2.8335 0.0000"], "atoms_Å": ["Ga 0.0000 0.0000 0.0000", "As 1.4167 -1.4167 -1.4167"], "static_permittivity_in_r2SCAN_xx_yy_zz": [13.6, 13.6, 13.6], "supercells": {"small": {"atoms": 64, "nearest_image_Å": 11.3}, "main": {"atoms": 216, "nearest_image_Å": 17.0, "matrix": [[3, 6, 3], [3, 0, 3], [3, 0, -3]], "k_point": [0.23, -0.23, -0.25]}, "large": {"atoms": 440, "nearest_image_Å": 23.7}}}, "run_times": ["search of many r²SCAN relaxations, four at a time, in the small cell, 11 runs (64 atoms): 533 to 1,828 s each on 16 vCPUs (AMD EPYC).", "r²SCAN relaxation, in the main cell: 72 s on 32 vCPUs (AMD EPYC).", "r²SCAN relaxation, in the main cell, 18 runs: 7 to 15 s each on one H100.", "HSE06 band edges, in the primitive cell (2 atoms): 15 s on 32 vCPUs (AMD EPYC).", "r²SCAN band edges, in the primitive cell, 2 runs (2 atoms): 6 to 25 s each on 32 vCPUs (AMD EPYC).", "HSE06 relaxation, in the main cell, 7 runs: 16 to 53 s each on one H100.", "r²SCAN single point, in the main cell on 2×2×2 k-points: 273 s on 32 vCPUs (AMD EPYC).", "r²SCAN single point, in the main cell on 2×2×2 k-points, 9 runs: 11 to 21 s each on one H100.", "r²SCAN single point, in the main cell, 3 runs: 5 to 10 s each on one H100.", "r²SCAN relaxation, in the large cell, 4 runs: 14 to 33 s each on one H100."]}